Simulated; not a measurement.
{"formula": "K3CuZn2F9", "space_group": "C2/m", "property": "magnetic ground state among collinear orders", "method": {"name": "r²SCAN+U (U = 3 eV on Cu)", "program": "dft", "known_error": "It can choose the wrong order, or give one to a crystal that really has none, and on three antiferromagnets of divalent Cu in our tests, r²SCAN with a U made the strongest coupling 1.3 to 1.9 times the measured one. Its competing phases and elements may have used any of our builds. Put on one zero, their energies agreed within 0.13 meV per atom in nine of ten, but about one magnetic run in fifty ended in another state."}, "notes": ["The moments are spins alone, and a site's is that within a sphere whose radius is about 0.4 of its atom's shortest bond.", "A label such as F3 counts that element's sites, in the structure's order.", "In our tests on five chlorides and bromides, the gap in r²SCAN with a U was up to 1.5 eV too narrow. We have tested no fluoride, whose gap may be several eV too narrow.", "With a U, an order of the d orbitals can distort a crystal far more than it really does."], "caution": "Some of these results are doubtful; see the notes after them.", "values": {"magnetic_order": "antiferromagnetic", "kind_of_order_is_decided_in_this_method": true, "net_moment_μB_per_formula_unit": 0.0, "site_moments_μB": {"Cu": [0.81, -0.81], "F3": [0.04, -0.04]}, "list_of_orders": [{"order": "the ground state's order (spins opposed in all of the Cu–Cu pairs at 5.70 Å and none at 7.00 Å)", "energy_meV_per_magnetic_atom": -1.8}, {"order": "spins opposed in all of the Cu–Cu pairs at 5.70 Å and all at 7.00 Å", "energy_meV_per_magnetic_atom": -1.8}, {"order": "spins opposed in half of the Cu–Cu pairs at 5.70 Å and all at 7.00 Å", "energy_meV_per_magnetic_atom": -1.4}, {"order": "spins opposed in half of the Cu–Cu pairs at 5.70 Å and none at 7.00 Å", "energy_meV_per_magnetic_atom": -1.4}, {"order": "parallel spins", "energy_meV_per_magnetic_atom": 0}]}, "structure": {"cell": {"a": 9.839, "b": 5.754, "c": 7.002, "beta": 91.27}, "sites": [["K", "2a", 0, 0, 0], ["K", "4i", 0.3361, 0, 0.3338], ["Cu", "2c", 0, 0, 0.5], ["Zn", "4i", 0.3312, 0, 0.8332], ["F", "2b", 0, 0.5, 0], ["F", "4e", 0.25, 0.25, 0], ["F", "4i", 0.1539, 0, 0.6689], ["F", "8j", 0.0914, 0.254, 0.3346]], "relaxed_in": "r²SCAN+U (U = 3 eV on Cu)", "starting_structure": "a calculated one from the Alexandria database"}, "ground_state": {"method": "r²SCAN+U", "program": "dft", "energy_above_hull_meV_per_atom": 7}, "notes_on_the_results": {"notes": ["By their coarse meshes of k-points, the list's energies can be several meV off.", "The crystal's relaxation began in space group P-3m1 with 15 atoms in the primitive cell, and didn't keep that symmetry.", "Spins are opposed in all of the Cu–Cu pairs at 5.70 Å and in none at 5.75 Å. The spins form alternating (100) layers, 4.9 Å apart.", "This is the lowest state found from seven collinear starts. The list's distances and energies, per Cu, are from rougher runs with fewer k-points, on the structure relaxed from parallel spins. With the full k-points, and relaxed only where that promised a gain, this state lies 1.8 meV per Cu below parallel spins. Relaxing this order promised next to no gain, so its structure is the one to which the parallel start relaxed. The list leaves out further states, from −0.1 up.", "The electrons with a U may settle in several states, and this is the lowest that a search found in this cell. The orbitals with a U have less symmetry than the starting structure, and the atoms were free to follow. A run that starts from free atoms' orbitals, with high parallel spins, ends instead in a metal. That lies 32 meV per atom above the lowest state that a search of the orbitals finds, with both on a starting guess that a learned potential had relaxed and DFT hadn't."]}}